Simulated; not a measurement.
{"formula": "Sr2CoSbO6", "space_group": "C2/m", "property": "relaxed structure and formation energy", "method": {"name": "r²SCAN+U (U = 2.3 eV on Co)", "program": "dft", "known_error": "On oxides and halides with a U in our tests, it missed measured formation enthalpies by 0.03 eV per atom and volumes by 1% on average. Its competing phases and elements may have used any of our builds. Put on one zero, their energies agreed within 0.13 meV per atom in nine of ten, but about one magnetic run in fifty ended in another state."}, "notes": ["The values with spin–orbit coupling rest on a further run, with no atom moved and the spins started along c. All the others leave it out.", "The hull is built from a list of measured and predicted phases of these elements, in the same method. Most of those were relaxed by a learned potential and then loosely by DFT, which in a few left the potential's cell as it was.", "The energies of the metals with a U, and of O₂, F₂ and Cl₂, each have a shift that is fitted to measured formation enthalpies.", "A label such as O1 counts that element's sites, in the structure's order.", "The formation energy is relative to fcc Sr (ferromagnetic in r²SCAN, unlike the real metal; the moments lower that metal by about 8 meV per Sr atom), Co's fitted energy, rhombohedral Sb and O₂'s fitted energy.", "The relaxed crystal is itself among the listed phases, one from the Materials Project.", "Its gap is called direct or indirect in the zone of the magnetic cell, which is twice as large as the crystal's primitive cell and folds its bands.", "In our tests on oxides, the gap in r²SCAN with a U missed measured ones by 0.5 eV on average, and was about as often too wide as too narrow.", "r²SCAN+U can choose the wrong magnetic order, or give one to a crystal that really has none."], "caution": "Some of these results are doubtful; see the notes after them.", "structure": {"cell": {"a": 9.544, "b": 5.648, "c": 5.687, "beta": 126.13}, "sites": [["Sr", "4i", 0.2497, 0, 0.7481], ["Co", "2a", 0, 0, 0], ["Sb", "2d", 0, 0.5, 0.5], ["O", "4i", 0.2435, 0, 0.1934], ["O", "8j", 0.0271, 0.2548, 0.2837]], "relaxed_in": "r²SCAN+U (U = 2.3 eV on Co)", "before_relaxation": {"source": "a calculated one from the Materials Project", "space_group": "C2/m", "cell": {"a": 9.639, "b": 5.72, "c": 5.762, "beta": 126.12}, "sites": [["Sr", "4i", 0.2494, 0, 0.7469], ["Co", "2a", 0, 0, 0], ["Sb", "2d", 0, 0.5, 0.5], ["O", "4i", 0.242, 0, 0.1878], ["O", "8j", 0.03, 0.2543, 0.2866]]}}, "values": {"formation_energy_eV_per_atom": -2.288, "energy_above_hull_meV_per_atom": 5, "band_gap_eV": 1.58, "gap_is_direct": false, "least_direct_gap_eV": 1.6, "density_g_per_cm3": 6.06, "volume_Å3_per_atom": 12.38, "magnetic_order": "antiferromagnetic", "kind_of_order_is_decided_in_this_method": false, "net_moment_μB_per_formula_unit": 0.0, "formation_energy_with_spin_orbit_eV_per_atom": -2.284, "band_gap_with_spin_orbit_eV": 1.57, "dimensions_of_bonding": 3, "is_polar": false, "nearest_neighbours_Å": {"Co–O": 1.9, "Sb–O": 1.97, "Sr–O": 2.57}, "neighbours": {"Sr": "12 O at 2.57 to 3.12 Å [SrO₁₂ cuboctahedron]", "Co": "6 O (2 at 1.90 and 4 at 2.06 Å) [CoO₆ octahedron]", "Sb": "6 O (4 at 1.97 and 2 at 2.00 Å) [SbO₆ octahedron]", "O1": "1 Co at 1.90 Å, 1 Sb at 2.00 Å (Co–O–Sb 163°) and 4 Sr (1 at 2.57, 2 at 2.84 and 1 at 3.12 Å)", "O2": "1 Sb at 1.97 Å, 1 Co at 2.06 Å (Sb–O–Co 168°) and 4 Sr at 2.63 to 2.95 Å"}, "shortest_distances_of_other_pairs_Å": {"Sr–Sb": 3.42, "Sr–Co": 3.42, "Sr–Sr": 3.85, "Co–Sb": 3.85}, "lowest_mixture_of_other_formulas": [{"formula": "Sr2Sb2O7", "space_group": "Imma", "share_of_atoms": 0.412, "formation_energy_eV_per_atom": -2.429, "structure_is_from": "the Materials Project"}, {"formula": "SrCo2O4", "space_group": "Pmmn", "share_of_atoms": 0.35, "formation_energy_eV_per_atom": -1.83, "structure_is_by_analogy": true}, {"formula": "Sr6Sb2O11", "space_group": "P1", "share_of_atoms": 0.237, "formation_energy_eV_per_atom": -2.74, "structure_is_by_analogy": true}], "energy_above_that_mixture_meV_per_atom": 5}, "notes_on_the_results": {"notes": ["A learned potential took the relaxation's first steps, and DFT finished it. Its relaxation looked for no distortion of lower symmetry, except any that an order of spins or orbitals brings. A separate calculation of its harmonic phonons, in the same method, gave an imaginary mode. That may mean that the crystal would distort at 0 K, but in a metal or a magnet it can also be only an error of that calculation. These values are for the structure as given.", "Through its 12 O, Sr shares faces with 6 Sr, 4 Co and 4 Sb, and corners with 12 Sr. Through its 6 O, Co shares faces with 8 Sr, and corners with 6 Sb. Through its 6 O, Sb shares faces with 8 Sr, and corners with 6 Co.", "Another structure of this formula, one from the Materials Project in space group P2_1/c, is level with the crystal, and has nearly the same volume.", "Occupations of the d shells' natural orbitals, out of 1 for each spin, with U = 2.3 eV on Co: Co, majority 1.00 × 3, 0.99, 0.98 and minority 1.00, 0.36, 0.19, 0.17 × 2.", "The electrons with a U may settle in several states, and this is the lowest that a search found in this cell."]}, "run_times": {"relaxation_and_ground_state": ["r²SCAN+U single point, 16 runs: from 7 s (10 atoms, 105 k-points, light settings) to 23 s (10 atoms, 80 k-points, spin-polarised) on 4 vCPUs (AMD EPYC), summing to 4.2 min.", "r²SCAN+U single point, 7 runs (spin-polarised): from 9 s (20 atoms, 63 k-points, light settings) to 19 s (10 atoms, 384 k-points) on 16 vCPUs (AMD EPYC), summing to 86 s.", "r²SCAN+U search for the lowest filling of the orbitals, 4 runs (spin-polarised, light settings): from 16 s (20 atoms, 12 k-points) to 1.9 min (10 atoms, 3×3×3 k-mesh) on 4 vCPUs (AMD EPYC), summing to 3.2 min.", "r²SCAN+U relaxation, 6 runs: from 11 s (20 atoms, 36 k-points, spin-polarised, 5 steps) to 70 s (10 atoms, 300 k-points, spin-polarised, 12 steps) on 16 vCPUs (AMD EPYC), summing to 3.2 min.", "r²SCAN+U single point with band energies, 3 runs (20 atoms, 150 k-points, spin-polarised): from 19 s (bands at 10 k-points) to 29 s (bands at 97 k-points) on 16 vCPUs (AMD EPYC), summing to 70 s.", "r²SCAN+U single point with band energies (20 atoms, 24 k-points, bands at 10 k-points, spin-polarised): 23 s on 4 vCPUs (AMD EPYC).", "r²SCAN+U+SOC single point with band energies (20 atoms, 24 k-points, bands at 10 k-points): 71 s on 16 vCPUs (AMD EPYC).", "Together these used 2.4 vCPU-hours."]}}